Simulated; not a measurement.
{"property": "core-level binding energies and their shifts (XPS)", "surface": "bare β-Ga₂O₃(010)", "species": "HCl (hydrogen chloride), after a reaction on the surface. It is split into Cl (bonded to the surface's Ga) and H (bonded to the surface's O). Within the adsorbate 1 Cl–H bond opened. Within the slab 2 Ga–O bonds opened and 2 Ga–O bonds formed.", "structure_from": "r²SCAN+rVV10 in our DFT code relaxed it, after a search with a learned potential. That search was for the whole adsorbate and met this product on the way, so other products may lie lower, and the barrier to it wasn't calculated. In that functional it lies at -2.92 eV from the clean slab and the free adsorbate.", "series": ["Core levels of the products of the adsorption of the hydrides of Si, P, S and Cl on bare β-Ga₂O₃(010), changing the element", "Core levels of the products of the adsorption of the hydrogen halides on bare β-Ga₂O₃(010), changing the halogen", "Core levels of the products of the adsorption of chlorinating gases on bare β-Ga₂O₃(010), changing the gas", "Core levels of the products of the adsorption of HCl on bare oxides, changing the oxide", "Core levels of the products of the adsorption of HCl on β-Ga₂O₃(010), changing how the surface is ended"], "slab": "The slab was cut from the bulk crystal, with 6 planes, of which the lowest 2 are held. Its back is bare and relaxed. Here its cell has 48 Ga, 72 O, Cl and H in all, on 1.37 nm², which makes 0.73 of the added species per nm². The clean face is metastable, as a rearranged form of a slab of 120 atoms lies about 1.2 eV lower in r²SCAN+rVV10.", "definition": "A binding energy is the energy that takes one electron out of that atom's core shell, with the other electrons relaxed and the nuclei held, as in the main line of an X-ray photoelectron spectrum (XPS). It counts from the clean face's vacuum level, with the substrate's own lines held where they are on the clean face, as spectra are aligned in practice. A measured spectrum counts from the sample's Fermi level, and so lies several eV lower, so it's the distances between the lines here, the substrate's included, that compare with one. A shift is this line less the other, so that a positive one is a higher binding energy. Its initial-state part is the change in the depth of the shell's Kohn–Sham level without a hole, and its final-state part is the rest, which is negative where the hole is better screened. Satellites, multiplets and vibrations are left out.", "method": "Plane-wave PAW DFT in VASP 6.6.1, in r²SCAN, HSE06 and PBEsol, all on that one structure, with a cutoff of 450 eV, real-space projectors, Gaussian smearing of 0.05 eV, the Γ point, and the Coulomb kernel cut off across the vacuum. The PAW files are Ga_d, O, Cl_GW and H. Each energy is the difference of two self-consistent total energies, with and without the hole (ΔSCF). The hole is spherical and has no spin, and the rest of the core is frozen. The runs have no spin. The electron leaves the slab. Our own classical correction turns the thin slab, with a hole in every cell, into a thick solid with one hole. It treats the hole as a charge in a layered dielectric (after Komsa and Pasquarello, Phys. Rev. Lett. 110, 095505, 2013), whose permittivity is the slab's own answer to a field in r²SCAN. With a hole the bands' fillings are held, with few or no empty bands, so VASP's warnings of too few bands and of their order are expected. The energy is minimised until a step gains under 3 meV, or for at most 16 steps (twice, if those still gain over 30), in PBEsol from the ground state's orbitals, and then in each other functional from the last one's. That aims at the state which grows out of the ground state, though where the hole pulls an empty level down, electrons can drift into it. Charges are Bader's, from critic2, and count the hole's own. They're only a rough guide to a shift, since a hole makes its atom's basin swell, and the border between two atoms of one element moves easily. So a species' gain of Bader electrons overstates what the hole draws from the slab, most of all where its atom is bonded to the surface. A bond here is a distance within about 0.4 Å of the sum of two covalent radii.", "scale": "The calculation gives only differences, so each functional is made to match one measured line of each element, which no shift depends on: Cl 2p3/2 at 207.39 eV in HCl gas (as given by Beach, 1985); Ga 2p3/2 at 1116.4 eV from the Fermi level in gallium (as given by the X-Ray Data Booklet), with HSE06 made to match r²SCAN on GaMe3 gas instead; O 1s at 539.9 eV in H2O gas (as given by Ozaki et al., 2016). ", "known_errors": "Our lab check was on OH, water and small molecules on oxides, half of them on TiO₂. r²SCAN missed 14 measured shifts between two lines of one element in one sample by 0.30 eV on average, or 11% of their mean size (HSE06 by 0.31 eV and PBEsol by 0.29 eV), and by 1.1 at most, and had the right sign in 14 of the 14 of 0.2 eV or more. It missed 4 distances between lines of unlike elements by 0.34 eV on average, or 0.16% (HSE06 by 0.26 eV and PBEsol by 0.53 eV), and by 0.5 at most. That met our own marks. It had no case like this one, with such a species on this sort of substrate, so these values' errors may be larger. The scale of Ga is set in a metallic crystal, and carries over to other materials less well. On such scales r²SCAN's binding energies of gases were off from measurements by -0.1 to +0.1 eV for Sn, -1.2 to -0.3 eV for Ti, -1.1 to -0.3 eV for Cr, +0.3 to +0.4 eV for Fe and +0.2 to +0.9 eV for Co (at most 0.3%), and no other element was tested. A distance between such a line and another element's has that error too, and shifts between like compounds should be surer. On the molecules by which we chose the PAW files, r²SCAN's shifts differed on average from those of all-electron PySCF, whose whole core relaxes, by 0.09 eV for Cl (3%; 7 molecules; 0.03 eV in the final-state part alone), 0.04 eV for Ga (2%; 4 molecules; 0.29 eV in the final-state part alone) and 0.03 eV for O (2%; 8 molecules; 0.05 eV in the final-state part alone). In tests on a few insulators and semiconductors, a line moved by 0.03 eV on average and 0.16 at most with the holes twice as far apart, at the same coverage (21 holes, in PBEsol); by 0.03 eV on average and 0.10 at most with a thicker slab (9 holes, in PBEsol); by 0.01 eV on average and 0.08 at most with a finer k-mesh (15 holes, in PBEsol); by 0.03 eV on average and 0.13 at most with a cutoff of 600 eV and exact projectors (9 holes, in r²SCAN). Between our thin slabs of one compound, the distance of the substrate's own lines from each other varies by up to about 0.4 eV (0.7 in SrTiO₃). No shift of a surface species from a free molecule was checked against measurements, and such a one also has the error of the face's vacuum level. The lines are for this coverage, and include the field of the species in the other cells. In three PBEsol tests outside metals, a quarter of the coverage moved a line by 0.14 to 0.37 eV, or 14 to 27% of the species' change to the vacuum level. A line also depends on its structure: bonds 0.02 Å shorter moved one molecule's Hf 4f by 0.22 eV.", "not_calculated": "The lines of 1 further sort of atom in or beside the species.", "substrate": {"about": "Its own lines are of a hole on one atom near the clean slab's middle, which is only 4 Å under its outermost atoms, moved by their initial-state shifts to the mean of that element's atoms there.", "binding_energy_eV": {"Ga 2p3/2": {"r²SCAN": 1123.11, "HSE06": 1123.21, "PBEsol": 1122.89}, "O 1s": {"r²SCAN": 536.34, "HSE06": 536.29, "PBEsol": 536.42}}, "standard_deviation_of_those_atoms'_levels_in_r²SCAN_eV": {"Ga": 0.11, "O": 0.21}, "electronic_permittivity_in_the_slab's_middle_in_r²SCAN": 3.9, "change_of_the_vacuum_level_from_the_clean_face's_in_r²SCAN_eV": 0.18}, "lines": [{"line": "Cl 2p3/2", "atom": "Cl1", "which_is": "Cl, bonded to Ga of the surface", "atoms_like_it_with_itself": 1, "bond_lengths_ang": {"surface Ga": [2.14]}, "hydrogen_bonds": ["accepted from O, 2.19 Å from the H"], "height_over_the_clean_face's_outermost_heavy_atom_ang": 1.5, "binding_energy_eV": {"r²SCAN": 204.61, "HSE06": 204.58, "PBEsol": 204.65}, "shifts": [{"from": "free HCl's Cl bonded to H", "eV": {"r²SCAN": -2.78, "HSE06": -2.81, "PBEsol": -2.74}, "initial-state_part_in_r²SCAN_eV": -0.36, "final-state_part_in_r²SCAN_eV": -2.42}], "in_r²SCAN": {"bader_charge_without_and_with_the_hole_e": [-0.57, 0.12], "species'_gain_of_bader_electrons_with_the_hole": 0.31, "correction_for_the_hole's_images_already_included_eV": 2.34}}, {"line": "Ga 2p3/2", "atom": "Ga2", "which_is": "surface Ga bonded to 3 O, and to Cl of the species", "atoms_like_it_with_itself": 1, "bond_lengths_ang": {"O": [1.77, 1.89, 1.96], "species Cl": [2.14]}, "height_over_the_clean_face's_outermost_heavy_atom_ang": -0.2, "binding_energy_eV": {"r²SCAN": 1123.11, "HSE06": 1123.16, "PBEsol": 1122.94}, "shifts": [{"from": "the substrate's own line", "eV": {"r²SCAN": 0.0, "HSE06": -0.05, "PBEsol": 0.04}, "initial-state_part_in_r²SCAN_eV": 0.04, "final-state_part_in_r²SCAN_eV": -0.04}], "in_r²SCAN": {"bader_charge_without_and_with_the_hole_e": [1.8, 2.16], "correction_for_the_hole's_images_already_included_eV": 2.17}}, {"line": "O 1s", "atom": "O3", "which_is": "surface O bonded to H and 2 Ga", "atoms_like_it_with_itself": 1, "bond_lengths_ang": {"H": [0.98], "Ga": [1.92, 1.95]}, "hydrogen_bonds": ["donated to Cl, 2.19 Å from the H"], "height_over_the_clean_face's_outermost_heavy_atom_ang": 0.9, "binding_energy_eV": {"r²SCAN": 538.06, "HSE06": 538.05, "PBEsol": 538.06}, "shifts": [{"from": "the substrate's own line", "eV": {"r²SCAN": 1.72, "HSE06": 1.76, "PBEsol": 1.64}, "initial-state_part_in_r²SCAN_eV": 1.03, "final-state_part_in_r²SCAN_eV": 0.69}], "in_r²SCAN": {"bader_charge_without_and_with_the_hole_e": [-1.29, -0.83], "correction_for_the_hole's_images_already_included_eV": 2.25}}, {"line": "O 1s", "atom": "O4", "which_is": "surface O bonded to 3 Ga", "atoms_like_it_with_itself": 1, "bond_lengths_ang": {"Ga": [1.8, 1.94, 2.06]}, "height_over_the_clean_face's_outermost_heavy_atom_ang": 0.0, "binding_energy_eV": {"r²SCAN": 536.54, "HSE06": 536.52, "PBEsol": 536.63}, "shifts": [{"from": "the substrate's own line", "eV": {"r²SCAN": 0.2, "HSE06": 0.23, "PBEsol": 0.21}, "initial-state_part_in_r²SCAN_eV": 0.26, "final-state_part_in_r²SCAN_eV": -0.06}], "in_r²SCAN": {"bader_charge_without_and_with_the_hole_e": [-1.25, -0.76], "correction_for_the_hole's_images_already_included_eV": 2.13}}, {"line": "Ga 2p3/2", "atom": "Ga5", "which_is": "surface Ga bonded to 5 O", "atoms_like_it_with_itself": 1, "bond_lengths_ang": {"O": [1.86, 1.88, 1.9, 1.98, 2.1]}, "height_over_the_clean_face's_outermost_heavy_atom_ang": -1.7, "binding_energy_eV": {"r²SCAN": 1123.19, "HSE06": 1123.3, "PBEsol": 1122.99}, "shifts": [{"from": "the substrate's own line", "eV": {"r²SCAN": 0.08, "HSE06": 0.09, "PBEsol": 0.09}, "initial-state_part_in_r²SCAN_eV": 0.08, "final-state_part_in_r²SCAN_eV": 0.0}], "in_r²SCAN": {"bader_charge_without_and_with_the_hole_e": [1.93, 2.31], "correction_for_the_hole's_images_already_included_eV": 2.04}}], "agreement_of_the_functionals": {"shifts_whose_sign_they_agree_on": 3, "shifts_whose_sign_they_disagree_on": 0, "other_shifts_within_0.1_eV_of_zero_in_one_or_more": 2, "their_mean_span": "0.06 eV, or 7% of the shifts' mean size"}, "clean_face's_top_atoms'_binding_energies_in_r²SCAN_eV": ["O bonded to 2 Ga, 0.0 Å deep: 535.48", "Ga bonded to 3 O, 0.4 Å deep: 1123.61", "O bonded to 3 Ga, 0.0 Å deep: 536.66", "Ga bonded to 4 O, 0.4 Å deep: 1123.31", "Ga bonded to 6 O, 1.5 Å deep: 1123.10", "O bonded to 4 Ga, 1.7 Å deep: 536.50", "Ga bonded to 4 O, 1.5 Å deep: 1122.93", "O bonded to 3 Ga, 1.7 Å deep: 536.18"], "structure": {"about": "In Å, with z along the outward normal. The atoms with lines are numbered, and the rest of the species and the slab's nearest atoms follow.", "cell_ang": [[11.595, 0.0, 0.0], [-2.913, 11.854, 0.0], [0.0, 0.0, 20.0]], "atoms": ["Cl1 0.00 0.00 0.00", "Ga2 -0.07 1.22 -1.76", "O3 0.03 -3.03 -0.66", "O4 2.56 -4.70 -1.55", "Ga5 -1.80 -1.27 -3.21", "H -0.26 -2.14 -0.37", "O -0.14 2.98 -1.55", "Ga 4.30 -4.67 -2.00", "O -2.69 -1.29 -1.58", "O -2.95 -1.23 -4.70", "O 1.18 0.84 -3.13", "O -1.43 -3.14 -3.21", "Ga 1.76 -2.93 -1.49", "Ga -1.26 -4.12 -1.62", "O -1.45 0.68 -3.06", "Ga 1.38 -5.12 -3.18", "O -0.27 -1.07 -4.64", "O 1.19 -3.25 -3.23", "O 0.01 -5.46 -1.74", "O 4.38 -3.28 -3.20", "Ga -1.68 -1.26 -6.13", "Ga -0.06 3.84 -3.09", "Ga -4.36 -1.75 -1.86", "Ga 0.02 0.88 -4.72", "Ga 2.76 1.78 -2.97", "O 2.66 -5.13 -4.67", "O 2.86 -1.55 -1.48", "O -1.64 4.81 -3.29", "Ga -3.01 1.77 -2.99"]}, "run_times": ["the ground state of a slab in VASP, in PBEsol and then r²SCAN and then HSE06, with its answer to a field (122 atoms): 3,329 s on 16 vCPUs (Intel Xeon).", "a core hole of a slab in VASP, in PBEsol and then r²SCAN and then HSE06, 5 runs (122 atoms): 1,534 to 2,728 s each on 16 vCPUs (AMD EPYC, Intel Xeon)."]}